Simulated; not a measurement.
{"formula": "Ca4Mg4O(PO4)4F3", "space_group": "C2", "property": "band gap and magnetic moments under pressure", "method": {"name": "r²SCAN, from cells of slightly less and more volume with the shape and atoms relaxed, at 0 K", "program": "dft", "known_error": "In our tests of r²SCAN on nine mostly stiff crystals without moments, the gap's dE/d ln V was on average 1.0 eV from the measured one and its dE/dP 7 meV per GPa, though a soft crystal's error per GPa can be many times that, and those tests say nothing of a magnet's slopes."}, "notes": ["The remaining notes are on the crystal's structure and ground state.", "Where the moments lie on non-metals, the gap in r²SCAN can be far narrower than a hybrid functional's.", "r²SCAN can choose the wrong magnetic order, or give one to a crystal that really has none."], "caution": "Some of these results are doubtful; see the notes after them.", "values": {"gap_slope_with_pressure_meV_per_GPa": 3.6, "gap_slope_with_log_volume_eV": -0.35, "least_direct_gap_slope_with_log_volume_eV": -0.36, "log_moment_slope_with_log_volume": null, "hydrostatic_bulk_modulus_GPa": 97.5}, "structure": {"cell": {"a": 12.967, "b": 8.759, "c": 6.495, "beta": 95.39}, "sites": [["Ca", "2a", 0, 0, 0], ["Ca", "2b", 0, 0.4961, 0.5], ["Ca", "4c", 0.2452, 0.3225, 0.2443], ["Mg", "4c", 0.1249, 0.1586, 0.6235], ["Mg", "4c", 0.1278, 0.6594, 0.1227], ["P", "2a", 0, 0.3388, 0], ["P", "2b", 0, 0.8383, 0.5], ["P", "4c", 0.2483, 0.4801, 0.7475], ["O", "2a", 0, 0.7456, 0], ["O", "4c", 0.0604, 0.4384, 0.1675], ["O", "4c", 0.0605, 0.9389, 0.6664], ["O", "4c", 0.0766, 0.7312, 0.4017], ["O", "4c", 0.0789, 0.2325, 0.9073], ["O", "4c", 0.1704, 0.0851, 0.3404], ["O", "4c", 0.1695, 0.5893, 0.8358], ["O", "4c", 0.1894, 0.3798, 0.5783], ["O", "4c", 0.1962, 0.8779, 0.0832], ["F", "2b", 0, 0.242, 0.5], ["F", "4c", 0.2489, 0.0756, 0.7506]], "relaxed_in": "r²SCAN", "starting_structure": "a calculated one from the Alexandria database"}, "ground_state": {"method": "r²SCAN", "program": "dft", "energy_above_hull_meV_per_atom": 38, "band_gap_eV": 1.93, "magnetic_order": "ferromagnetic", "kind_of_order_is_decided_in_this_method": false}, "notes_on_the_results": {"notes": ["With 2% less and more volume (steps of 0.02 in ln V), and the shape and atoms relaxed, in the same magnetic order, the pressure changes by +2.04 and −1.86 GPa, which is a bulk modulus of 97.5 GPa. Each 1% of volume changes a by 0.46%, b by 0.19% and c by 0.35%, and the angles too.", "The r²SCAN gap changes by +6 meV when squeezed and by −8 meV when stretched, so dE/d ln V is −0.35 eV and dE/dP is 3.6 meV per GPa.", "The least direct gap changes by +6 meV when squeezed and by −8 meV when stretched, so its dE/d ln V is −0.36 eV and its dE/dP is 3.7 meV per GPa.", "The moments are too weak for a slope, at 0.034 μB per atom. From the squeezed cell to the stretched one, the integral of the spin density's size is 0.034, 0.034 and 0.034 μB per atom.", "Its elastic constants didn't settle whether the structure is mechanically stable, and these results are for it with its symmetry kept.", "A slope of under 1 eV in the volume is within the method's error, so even its sign is unsure.", "The remaining notes are on the crystal's structure and ground state.", "The magnetic order is undecided, since the lowest states are too close to rank with confidence."]}, "run_times": {"this_property": ["r²SCAN relaxation in a fixed cell, 7 runs (32 atoms, 105 k-points, spin-polarised): from 58 s (2 steps) to 99 s (5 steps) on 16 vCPUs (AMD EPYC), summing to 9.1 min.", "r²SCAN single point with band energies, 3 runs (32 atoms, 105 k-points, spin-polarised): from 52 s (bands at 37 k-points) to 57 s (bands at 50 k-points) on 16 vCPUs (AMD EPYC), summing to 2.7 min.", "Together these used 3.2 vCPU-hours."]}}